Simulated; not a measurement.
{"formula": "Ag2NpO2(PO4)2", "space_group": "C2/m", "property": "relaxed structure and formation energy", "method": {"name": "r²SCAN", "program": "dft", "known_error": "On compounds of Pa to Cm in our tests, with or without rVV10, it missed over 50 measured formation enthalpies by 0.07 to 0.08 eV per atom and 147 volumes by 2.2% on average."}, "notes": ["The values with spin–orbit coupling rest on a further run, with no atom moved and the spins started along c. All the others leave it out. With Pa to Cm we haven't tested the coupling's effect on the formation energy against measurement, and it can differ much between functionals and between programs.", "The hull is built from a list of measured and predicted phases of these elements, in the same method. Most of those were relaxed by a learned potential and then loosely by DFT, which in a few left the potential's cell as it was.", "In our tests the cohesive energies of 22 transition metals missed by 0.4 eV per atom on average, and a compound carries its elements' errors in proportion.", "In our tests the cohesive energies of Th to Cm missed by up to 1 eV per atom.", "A label such as O1 counts that element's sites, in the structure's order.", "Our list of phases has no other structure of this formula, so none was compared.", "A partly filled 5f shell has several states in r²SCAN, and a calculation can end in one that is up to 0.1 eV per atom above the lowest, with another gap and another ranking of the magnetic orders.", "The moments on neptunium are the spins alone, without the orbital moment, which opposes the spin and is usually as large or larger. The real moments on neptunium, and their order, may be quite different, or they may vanish.", "Neptunium has no stable isotope, so this crystal is radioactive.", "With spin–orbit coupling a gap in r²SCAN is usually too narrow, so it needn't be nearer the real one than the gap without.", "r²SCAN can choose the wrong magnetic order, or give one to a crystal that really has none."], "caution": "Some of these results are doubtful; see the notes after them.", "structure": {"cell": {"a": 14.153, "b": 6.015, "c": 5.067, "beta": 100.51}, "sites": [["Ag", "4e", 0.25, 0.25, 0], ["Np", "2c", 0, 0, 0.5], ["P", "4i", 0.3598, 0, 0.5681], ["O", "4i", 0.08, 0, 0.8115], ["O", "4i", 0.2687, 0, 0.7035], ["O", "4i", 0.3238, 0, 0.2576], ["O", "8j", 0.0844, 0.2871, 0.3552]], "relaxed_in": "r²SCAN", "before_relaxation": {"source": "a guess, made by putting other elements into another crystal's structure, and relaxing or resizing it with learned potentials", "space_group": "C2/m", "cell": {"a": 14.334, "b": 5.925, "c": 5.29, "beta": 105.51}, "sites": [["Ag", "4e", 0.25, 0.25, 0], ["Np", "2c", 0, 0, 0.5], ["P", "4i", 0.3616, 0, 0.5856], ["O", "4i", 0.0897, 0, 0.8095], ["O", "4i", 0.2917, 0, 0.7638], ["O", "4i", 0.299, 0, 0.2969], ["O", "8j", 0.0793, 0.2845, 0.3615]]}}, "values": {"formation_energy_eV_per_atom": -1.974, "energy_above_hull_meV_per_atom": 0, "cohesive_energy_eV_per_atom": 4.99, "band_gap_eV": 0.36, "gap_is_direct": false, "least_direct_gap_eV": 0.37, "density_g_per_cm3": 5.28, "volume_Å3_per_atom": 14.14, "magnetic_order": "ferrimagnetic", "kind_of_order_is_decided_in_this_method": false, "net_moment_μB_per_formula_unit": 1.0, "formation_energy_with_spin_orbit_eV_per_atom": -1.982, "band_gap_with_spin_orbit_eV": 0.25, "dimensions_of_bonding": 3, "is_polar": false, "nearest_neighbours_Å": {"P–O": 1.52, "Np–O": 1.77, "Ag–O": 2.13}, "neighbours": {"Ag": "6 O (2 at 2.13, 2 at 2.18 and 2 at 2.85 Å) [2 more O at 3.21 Å]", "Np": "6 O (2 at 1.77 and 4 at 2.29 Å, the nearest two 180° apart) [NpO₆ octahedron, uneven bonds, angles 82 to 98°]", "P": "4 O (2 at 1.52, 1 at 1.56 and 1 at 1.57 Å)", "O1": "1 Np at 1.77 Å and 2 Ag at 2.85 Å", "O2 and O3": "1 P at 1.56 to 1.57 Å and 2 Ag at 2.13 to 2.18 Å", "O4": "1 P at 1.52 Å and 1 Np at 2.29 Å"}, "shortest_distances_of_other_pairs_Å": {"Ag–Ag": 3.01}, "lowest_mixture_of_other_formulas": [{"formula": "Ag2PO4", "space_group": "Fddd", "share_of_atoms": 0.467, "formation_energy_eV_per_atom": -1.335, "structure_is_by_analogy": true}, {"formula": "NpO(PO4)", "space_group": "P-1", "share_of_atoms": 0.467, "formation_energy_eV_per_atom": -2.887, "structure_is_by_analogy": true}, {"formula": "O2", "space_group": "C2/m", "share_of_atoms": 0.067, "formation_energy_eV_per_atom": -0.028, "structure_is_from": "the Materials Project"}], "energy_above_that_mixture_meV_per_atom": -2}, "notes_on_the_results": {"notes": ["DFT reaches this structure both by itself and after a learned potential has taken the relaxation's first steps. No distortion of lower symmetry was looked for, except any that an order of spins or orbitals brings, so the crystal may be unstable against one.", "The crystal's relaxation moved far from the starting structure.", "Through its 6 O, Ag shares faces with 2 Ag, and corners with 2 Np and 4 P. Through its 6 O, Np shares corners with 4 Ag and 4 P. Through its 4 O, P shares corners with 4 Ag and 2 Np.", "The formation energy is relative to fcc Ag, α-Np, black P (measured enthalpies usually start from red P or else from white P, which lies higher) and O₂ molecules.", "The magnetic order is undecided, since the lowest states are too close to rank with confidence.", "The gap depends on the order: in r²SCAN and on the same k-points, another state, with opposed spins and no net moment, has a gap that is 0.09 eV wider.", "The band gap is indirect, from Γ to a point near k = (1, 0.4, −0.5). Both edges of the gap belong to the minority spin. The least direct gap within one spin lies at a point near k = (1, 0.38, −0.49). r²SCAN puts the filled 5f levels of neptunium too high and the empty ones too low, so the real gap may be much wider than r²SCAN's, as it was by 1.5 to 2 eV in our tests of three dioxides. Here k is in the reciprocal axes of the conventional cell.", "Spin–orbit coupling changes the gap by at most a third, and on average narrows the direct gaps by under a third of the least one, so the bands are taken not to be inverted by it."]}, "run_times": {"relaxation_and_ground_state": ["The learned potential PET-OMat, first guess at the structure, which DFT may not use (15 atoms): 15 s on 4 vCPUs (Intel Xeon).", "r²SCAN single point, 3 runs (15 atoms): from 25 s (90 k-points, light settings) to 75 s (48 k-points, spin-polarised) on 4 vCPUs (Intel Xeon), summing to 2.7 min.", "r²SCAN single point, 36 runs (spin-polarised): from 9 s (15 atoms, 90 k-points, light settings) to 4.0 min (30 atoms, 48 k-points, light settings) on 16 vCPUs, summing to 32 min.", "r²SCAN relaxation, 6 runs: from 20 s (15 atoms, 48 k-points, spin-polarised, 2 steps) to 8.1 min (30 atoms, 48 k-points, spin-polarised, 10 steps) on 16 vCPUs, summing to 19 min.", "r²SCAN single point with band energies, 3 runs (15 atoms, spin-polarised): from 14 s (60 k-points, bands at 19 k-points) to 65 s (240 k-points, bands at 173 k-points) on 16 vCPUs, summing to 1.8 min.", "r²SCAN+SOC single point with band energies, 2 runs (15 atoms, 60 k-points): 55 s (bands at 19 k-points) and 4.0 min (with a search for the band edges over many further k-points) on 16 vCPUs (AMD EPYC).", "Together these used 16 vCPU-hours."]}}